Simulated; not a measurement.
{"formula": "Ca3Zn2Sn3", "space_group": "Cmcm", "property": "plasma frequency and Fermi velocity", "method": {"name": "r²SCAN", "program": "The DFT code and BoltzTraP2 26.3.1", "known_error": "In our tests on 28 metals, its plasma frequencies missed the measured ones by 13% in the median and were mostly too high, most of all in the magnets Fe and FeSn, at 1.7 and 2.6 times the measured."}, "notes": ["BoltzTraP2 interpolated the bands from 620 irreducible k-points. The sums over the Fermi surface are at 300 K, without spin–orbit coupling. The plasma frequency is Drude's, unscreened. All electrons are taken to have one mean free path λ, which isn't calculated. Correlations that make electrons heavier are left out."], "values": {"plasma_frequency_eV": 1.6, "rms_fermi_velocity_1e5_m_per_s": 3.65, "resistivity_times_mean_free_path_1e-16_ohm_m2": 79.1, "lowest_plasma_frequency_eV": 1.28, "highest_plasma_frequency_eV": 2.08, "resistivity_times_mean_free_path_along_best_axis_1e-16_ohm_m2": 50.9, "resistivity_times_mean_free_path_along_worst_axis_1e-16_ohm_m2": 120}, "structure": {"cell": {"a": 4.716, "b": 11.197, "c": 15.426}, "sites": [["Ca", "4c", 0, 0.1387, 0.25], ["Ca", "8f", 0, 0.4123, 0.1096], ["Zn", "8f", 0, 0.2857, 0.5991], ["Sn", "4c", 0, 0.8417, 0.25], ["Sn", "8f", 0, 0.1192, 0.0387]], "relaxed_in": "r²SCAN", "starting_structure": "a calculated one from the Alexandria database"}, "ground_state": {"method": "r²SCAN", "program": "dft", "energy_above_hull_meV_per_atom": 41, "magnetic_order": "none"}, "notes_on_the_results": {"notes": ["The plasma frequency is 2.08 eV along a, 1.32 along c and 1.28 along b, with a root mean square of 1.60. On their own k-mesh, these sums have 0.19 states per eV and atom at the Fermi level.", "The resistivity times λ is 50.9 × 10⁻¹⁶ Ω m² along a, 100 along c and 120 along b, with a harmonic mean of 79.1."]}, "run_times": {"this_property": ["r²SCAN single point with band energies, 7 runs (16 atoms, 120 k-points): from 22 s (bands at 48 k-points) to 93 s (bands at 320 k-points) on 16 vCPUs (Intel Xeon), summing to 6.6 min.", "BoltzTraP2, band interpolation and Boltzmann transport, 4 runs (16 atoms): from 3 s (7 bands, 48 irreducible k-points) to 5 s (8 bands, 620 irreducible k-points) on 4 vCPUs (AMD EPYC), summing to 14 s.", "Together these used 1.8 vCPU-hours."]}}